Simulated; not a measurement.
{"formula": "AgInO2", "space_group": "R-3m", "property": "point defect", "of": {"defect": "interstitial Ag"}, "method": {"name": "r²SCAN supercell at one k-point, searched from several starting structures in PBEsol, relaxed in VASP, given its energies by single points in our DFT code, corrected for its size, and set against HSE06's band edges", "program": "VASP 6.6.1 for the supercells' structures, with our DFT code for their energies, our DFT code for the band edges and the permittivity, and pydefect 0.10.1 for the correction", "known_error": "This sort of defect wasn't checked systematically, but donors' levels deeper than 0.1 eV were 0.4 eV from measured ones on average, and anion vacancies' 0.6 eV; formation energies were 0.5 eV off for Schottky and Frenkel pairs, nearly all in halides, and a like calculation of neutral oxygen vacancies was 0.8 eV off. All those tests but the oxygen vacancies' had VASP's energies for the supercells, and not our DFT code's. The cells weren't relaxed again in our DFT code, which would usually change the energies only slightly."}, "notes": ["Charges from +3 to −1 were calculated, in a supercell of 64 atoms whose images lie 9.9 Å apart. There, at one k-point, VASP relaxed eight defect structures with PBEsol, and then, with r²SCAN, the best at each charge that the defect held. A relaxation stops, often at its first step in the second functional, once it is predicted to gain under 4 meV more in the first or 8 meV in the second, and that gain is counted. One that runs out of steps may have up to 50 meV left. The size correction (after Kumagai and Oba) uses a static permittivity of 7.4 to 9.0 by axis.", "Where Ag has a partly filled d or f shell, its levels are less sure, since r²SCAN misplaces such a shell.", "Only a few of its possible places were calculated, so a lower one may have been missed. Only the nearest neighbours are listed, so longer bonds may be left out.", "The remaining notes are on the crystal's structure and ground state.", "r²SCAN puts Cu's and Ag's filled d levels too high, so such a compound's gap is typically 0.8 to 1.5 eV too narrow, and can close."], "caution": "Some of these results are doubtful; see the notes after them.", "values": {"host_band_gap_eV": 1.62, "stable_charges": [1, 0], "transition_levels": [{"charges": "+1/0", "above_valence_band_eV": 1.56, "below_conduction_band_eV": 0.06, "kind": "shallow donor"}], "formation_energy_with_fermi_level_at_valence_band_top_eV": {"+1": 0.27, "0": 1.83}, "formation_energy_with_fermi_level_in_mid_gap_eV": 1.08, "growth_for_these_energies": {"chemical_potentials_from_elements_at_0_K_eV": {"Ag": 0.0}, "in_equilibrium_with": ["elemental Ag", "solid In₂O₃ from the Materials Project"]}}, "structure": {"cell": {"a": 3.284, "c": 18.951}, "sites": [["Ag", "3a", 0, 0, 0], ["In", "3b", 0, 0, 0.5], ["O", "6c", 0, 0, 0.11]], "relaxed_in": "r²SCAN", "starting_structure": "a measured one from the Crystallography Open Database"}, "ground_state": {"method": "r²SCAN", "program": "our DFT code", "energy_above_hull_meV_per_atom": 0, "magnetic_order": "none"}, "notes_on_the_results": {"notes": ["Aligned by the mean electrostatic potential, HSE06's valence-band top lies 0.66 eV below r²SCAN's, and its conduction-band bottom 0.23 eV above r²SCAN's, whose gap is 0.73 eV with the supercell's settings. Unless it is said below, a deep level stays put while those edges move, so its depth changes by that edge's shift.", "The formation energies and levels are from single points in our DFT code with r²SCAN, at the same k-point, on the structures that VASP relaxed: the perfect cell's and the defect's at a charge of +1. The elements' energies are our DFT code's too, as the chemical potentials are. The structures, the spins, the orbitals that decide which states count and the band masses are VASP's. So are r²SCAN's own gap and band edges above.", "The level (+1/0) is shallow: no deeper state of its electron was found by a search that began in PBEsol, and a hydrogen-like model with a calculated band mass of 0.32 free-electron masses binds it by roughly 0.062 eV.", "At a charge of +1, it has 4 O at 2.38 to 2.83 Å and 3 Ag at 2.58 to 2.64 Å, and one Ag atom has moved 1.0 Å away from it.", "By these energies the crystal can't form from O₂ at 1000 K and 1 bar (−1.10 eV for O), so the growth that needs the least of that gas is taken, whether or not it is the best."]}, "run_times": {"this_property": ["Our DFT code, r²SCAN single point, 3 runs: from 3 s (4 atoms, 196 k-points) to 77 s (65 atoms, 1 k-point, charged cell) on 4 vCPUs, summing to 2.0 min.", "Our DFT code, HSE06 single point with band energies (4 atoms, 256 k-points, bands at 3 k-points): 82 s on 16 vCPUs (Intel Xeon).", "Our DFT code, r²SCAN single point with band energies (4 atoms, 432 k-points, bands at 4 k-points): 4 s on 4 vCPUs (Intel Xeon).", "Our DFT code, r²SCAN DFPT Γ-point phonons, permittivity and Born charges with their ground state (4 atoms, 256 k-points, 256-point k-mesh for the field's response in a reduced basis): 5.4 min on 4 vCPUs (Intel Xeon).", "pydefect, finite-size charge corrections, 8 runs: 2 s each on 4 vCPUs (AMD EPYC), summing to 16 s.", "Its runs, timed or not, include those on the perfect crystal, and any on an element, but not those behind its hull of competing phases."]}}